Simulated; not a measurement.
{"formula": "Mg2ZnNiO4", "space_group": "P2/m", "property": "magnetic ground state among collinear orders", "method": {"name": "r²SCAN+U (U = 2.4 eV on Ni)", "program": "dft", "known_error": "On oxides and halides with a U in our tests, it told rightly whether a magnet has a net moment or is an antiferromagnet in 158 of 184, missed measured ordered moments by 0.3 μB on average, and gave an order to 10 of 11 that really have none. Its competing phases and elements may have used any of our builds. Put on one zero, their energies agreed within 0.13 meV per atom in nine of ten, but about one magnetic run in fifty ended in another state."}, "notes": ["The moments are spins alone, and a site's is that within a sphere whose radius is about 0.4 of its atom's shortest bond.", "A label such as O1 counts that element's sites, in the structure's order.", "In our tests on oxides of divalent Mn or Ni, the gap in r²SCAN with a U was mostly too narrow, by up to 1.8 eV."], "caution": "Some of these results are doubtful; see the notes after them.", "values": {"magnetic_order": "antiferromagnetic", "kind_of_order_is_decided_in_this_method": true, "net_moment_μB_per_formula_unit": 0.0, "site_moments_μB": {"Ni": [1.7, -1.7], "O1": [0.04, -0.04], "O2": [0.08, -0.08]}, "list_of_orders": [{"order": "the ground state's order (spins opposed in none of the Ni–Ni pairs at 2.99 Å, all at 5.14 Å and all at 5.17 Å)", "energy_meV_per_magnetic_atom": -3.1}, {"order": "spins opposed in none of the Ni–Ni pairs at 2.99 Å, all at 5.14 Å and none at 5.17 Å", "energy_meV_per_magnetic_atom": -2.8}, {"order": "spins opposed in none of the Ni–Ni pairs at 2.99 Å, none at 5.14 Å and all at 5.17 Å", "energy_meV_per_magnetic_atom": -2.4}, {"order": "parallel spins", "energy_meV_per_magnetic_atom": 0}, {"order": "spins opposed in all of the Ni–Ni pairs at 2.99 Å, none at 5.14 Å and none at 5.17 Å", "energy_meV_per_magnetic_atom": 1.5}]}, "structure": {"cell": {"a": 5.14, "b": 2.988, "c": 5.175, "beta": 109.62}, "sites": [["Mg", "1a", 0, 0, 0], ["Mg", "1f", 0, 0.5, 0.5], ["Zn", "1e", 0.5, 0.5, 0], ["Ni", "1g", 0.5, 0, 0.5], ["O", "2m", 0.2444, 0, 0.7465], ["O", "2n", 0.2458, 0.5, 0.2504]], "relaxed_in": "r²SCAN+U (U = 2.4 eV on Ni)", "starting_structure": "a calculated one from the Alexandria database"}, "ground_state": {"method": "r²SCAN+U", "program": "dft", "energy_above_hull_meV_per_atom": 35}, "notes_on_the_results": {"notes": ["By their coarse meshes of k-points, the list's energies can be several meV off.", "Spins are parallel out to 2.99 Å, and opposed in all of the Ni–Ni pairs at 5.14 Å and in all at 5.17 Å. The spins form alternating (1 0 −1) layers, 4.2 Å apart.", "This is the lowest state found from ten collinear starts. The list's distances and energies, per Ni, are from rougher runs with fewer k-points, on the structure relaxed from parallel spins. With the full k-points, and relaxed only where that promised a gain, this state lies 3.1 meV per Ni below parallel spins. Relaxing this order promised next to no gain, so its structure is the one to which the parallel start relaxed. The list leaves out further states, from +0.2 up."]}}